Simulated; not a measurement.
{"formula": "LaZn11Ga", "space_group": "C2/m", "property": "electric field gradients and quadrupole couplings", "method": {"name": "r²SCAN", "program": "dft", "known_error": "In our tests on 74 crystals, 83 quadrupole couplings of various elements lay typically 10% from the measured ones, and within 25% four times in five, though small ones can be far off."}, "notes": ["The gradients are for atoms at rest. Vzz is the tensor's principal value of largest size. A coupling is the size of eQVzz/h, for the isotope's tabulated quadrupole moment Q (Stone, IAEA, INDC(NDS)-0833, 2021). A site's number counts its element's sites in the structure's order.", "At La, Zn1, Zn2, Zn3 and Zn4, a coarser mesh of k-points may change the gradient by up to a quarter, or by 0.04 × 10²¹ V/m² where it is small."], "structure": {"cell": {"a": 5.228, "b": 12.605, "c": 6.795, "beta": 112.53}, "sites": [["La", "2a", 0, 0, 0], ["Zn", "2d", 0, 0.5, 0.5], ["Zn", "4e", 0.25, 0.25, 0], ["Zn", "8j", 0.1091, 0.3867, 0.223], ["Zn", "8j", 0.1913, 0.1801, 0.3563], ["Ga", "2c", 0, 0, 0.5]], "relaxed_in": "r²SCAN", "starting_structure": "a calculated one from the Alexandria database"}, "values": {"sites": {"La": {"Vzz_1e21_V_per_m2": 2.57, "asymmetry": 0.46, "isotope": "139La", "quadrupole_coupling_size_MHz": 12.8, "highest_NQR_line_MHz": 2.69}, "Zn1": {"Vzz_1e21_V_per_m2": -2.07, "asymmetry": 0.16, "isotope": "67Zn", "quadrupole_coupling_size_MHz": 6.12, "highest_NQR_line_MHz": 1.83}, "Zn2": {"Vzz_1e21_V_per_m2": -1.5, "asymmetry": 0.76, "isotope": "67Zn", "quadrupole_coupling_size_MHz": 4.44, "highest_NQR_line_MHz": 1.22}, "Zn3": {"Vzz_1e21_V_per_m2": 1.39, "asymmetry": 0.71, "isotope": "67Zn", "quadrupole_coupling_size_MHz": 4.1, "highest_NQR_line_MHz": 1.14}, "Zn4": {"Vzz_1e21_V_per_m2": -4.0, "asymmetry": 0.75, "isotope": "67Zn", "quadrupole_coupling_size_MHz": 11.8, "highest_NQR_line_MHz": 3.25}, "Ga": {"Vzz_1e21_V_per_m2": -3.28, "asymmetry": 0.47, "Vzz_axis": "at 55° to its shortest bond (to Zn)", "isotope": "69Ga", "quadrupole_coupling_size_MHz": 13.6, "highest_NQR_line_MHz": 7.03}}}, "ground_state": {"method": "r²SCAN", "program": "dft", "energy_above_hull_meV_per_atom": 57, "magnetic_order": "none"}, "notes_on_the_results": {"notes": ["By Löwdin's projections, Ga's p orbital along the axis of Vzz holds 1.14 electrons, and the two across it 1.16 each on average. These counts move charge from anions to cations, so they compare only between sites with like neighbours, and to about 0.03 electron. In our tests an imbalance of under 0.2 electron followed the gradient poorly."]}, "run_times": {"this_property": ["r²SCAN single point with electric field gradients, 2 runs (13 atoms): 16 s (450 k-points) and 34 s (900 k-points) on 16 vCPUs (AMD EPYC).", "r²SCAN single point (13 atoms, 450 k-points): 22 s on 16 vCPUs (AMD EPYC).", "Together these used 19 vCPU-minutes."]}}